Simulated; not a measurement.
{"film": "WSi2", "face": "tetragonal WSi₂(112)", "precursor": "W((CH3)3CN)2(N(CH3)2)2", "co_reactants": ["SiH3Cl"], "about": "A calculated cycle of thermal atomic layer deposition (ALD), in growth on one face of the film itself, so it says nothing of nucleation on another material. Its values are calculated, and use a measurement only where they say so. The precursor and the process may never have been tried, and volatility wasn't calculated. * marks an adsorbed species, (g) a gas and (s) a solid. Formulas show which atoms are joined, and no multiple bonds.", "caveat": "In rev-vdW-DF2's tests of this slab with Cl, CO and an adatom, a finer k-mesh than the energies' moved an energy of adsorption by up to 0.005 eV (0.3%), a wider cell (where the site was the same) by 0.04 eV (2.4%), and more held layers by 0.09 eV (5.5%), where the percentages are of those energies' mean size. Its outer atoms shift off their symmetric places, in patterns that lie within 0.02 eV a cell of one another. The film is taken to be this form of the crystal, though it may grow in another, or be amorphous.", "series": ["Thermal ALD on tetragonal WSi₂(112) with SiH3Cl, in which the metal's precursor changes", "Thermal ALD on tetragonal WSi₂(112) from W((CH3)3CN)2(N(CH3)2)2, in which the co-reactant changes", "Thermal ALD from W((CH3)3CN)2(N(CH3)2)2 and SiH3Cl, in which the film or its face changes"], "conditions": "W((CH3)3CN)2(N(CH3)2)2 at 10 Pa for 2 s, then SiH3Cl at 100 Pa for 10 s, each followed by 5 s in vacuum.", "method": {"slab": "The slab was cut from the crystal at rev-vdW-DF2's lattice (a = 3.226, c = 7.858 Å), and is 8.4 Å thick, with its lowest 57% of atoms held and Si outermost. In rev-vdW-DF2 it had the lowest surface energy of 19 endings of 9 low-index faces that aren't polar, each in its smallest cell, at chemical potentials midway between those of the film's equilibria with its two neighbouring solids.", "dft": "Plane-wave PAW DFT in our DFT code. Each adsorbed fragment and each step was calculated alone on a slab about 11 to 14 Å wide. Learned potentials proposed poses and paths, and rev-vdW-DF2 gave the structures and the adsorbates' harmonic vibrations. r²SCAN+rVV10, optB88-vdW and RPBE are single points on those. optB88-vdW is close kin to rev-vdW-DF2, so their agreement shows little. RPBE has no dispersion, and can leave a molecule unbound on those structures, which acts as a false barrier to its landing, so its kinetics means little for bulky precursors.", "network": "The steps were listed by rule: the loss of each ligand, the scissions of small fragments, chosen transfers of H and of ligands, and the ways to volatile products. A step outside that list may be faster. A metal complex or silane that any of our cycles doses is taken only in the pose in which it lands, even where a step makes it on the face. Some have a form that is lower by 0.2 to about 2 eV, so such a step can be far too slow. A larger ligand breaks down only by the one or two routes that a rough search with the learned potential PET-MAD found easiest, and takes H in one order. That choice matters: for one Ru precursor, adding other cycles' carbon fragments cut the growth 7 to 600 times, and the precursor's own deposition thousands of times.", "rates": "Harmonic transition-state theory, on the adsorbates' own modes less a saddle's lowest, with those under 50 cm⁻¹ raised to that, and ideal gases with their full entropy. There's no tunnelling, and equivalent paths count once. Diffusion and a molecule's landing in its adsorbed state are assumed to have no barrier. An atom joins or leaves a solid, with no barrier, as a bare adatom. On a flat face a lone one usually lies well above the solid, so the last ligand may leave more easily at a real step or island. A metal atom can also do so with one of the face's O, as at a kink, and in a further run with one halogen. Either can give etching, which may or may not be real. Where DFT's layers of a compound film's own elements, or of Al or Zn, gather into islands, atoms also pass straight between those and the solids, which can speed etching as well as growth, though a step's values are a lone adatom's. Other atoms first have to leave theirs.", "simulation": "Our own mean-field rate equations, with 15 sites a nm² and nothing fitted to measurements, ran from the clean face for up to 100 cycles. Residues can go on building up for thousands, so even a growth that isn't marked as still changing may later fall, or stop. By-products never return, one with a metal, Si or B but no C or H leaves no faster than its vapour pressure in that functional allows (where it isn't also a reactant, and the calculated solids and 100 Pa of O2 can make it up; RPBE's is often many powers of ten above the others', and can give false etching), and the face keeps its structure. In a cycle, residues stay on top and block the face, and a solid that their chemical potentials favour is only noted. The precursor was also run by itself, on the steps that all its cycles on this face share, and once more with its metal's carbides, nitrides, oxides and phosphides free to grow and one atomic layer of the film within reach. Any carbon of its own can also become graphite, with no barrier, in a third such run, and in no other. In those three its own O, and its N except on a nitride, are crowded as its other fragments are. No other solid has a surface of its own, so the model can miss the growth of an oxide that ends a real window. The cycles ended sooner only where they repeated exactly, or were very slow to integrate. Any others are marked as still changing if their deposit varied by over 5% plus 0.005 atoms a nm² in the last 30, unless they swing. A swing's mean can depend on the time steps. The metal and each calculated compound of the film's two elements can grow, with no barrier to nucleation or to mixing, though a bare metal atom reaches a compound only through its pure solid, and one atomic layer of the earlier film can react in each cycle, or in the whole of a reactant's run by itself. Many windows rest on that depth. Si or B that nothing takes up stays adsorbed, so its dose limits itself by assumption. Bare foreign adatoms that are under 1e-20 a site name no solid, unless the face also holds islands of them, or bare carbon chains.", "crowding": "A fragment's binding weakens as in DFT's layers of it, or of one with the same two or more atoms other than H, and steeply beyond the densest, which a small cell can make too sharp for a large ligand. Any other, and NH3, is raised by the layer's spreading pressure times its van der Waals footprint, and if it's volatile by at most its binding. Any attraction in DFT's layers is left out, unless single atoms gather into islands. A gas with a calculated vapour pressure counts as volatile above 1e-4 Pa, a sharp switch that can itself start or stop the growth. Only this cycle's own layers lend their curves, so another cycle on this face may crowd the same fragment differently. A molecule that may lie on top of the layer takes almost no room, so one that evaporates slowly can pile up past a layer. A metal complex's saddle is raised as its reactants are, and any other by the mean of its two sides. There are no hydrogen bonds between unlike species, so NH3 and H2O are hindered too much. In 5678 of our rev-vdW-DF2 calculations of a fragment or a saddle in a layer of another, made after this rule was chosen, the mean rise was 0.52 eV, and 0.80 eV by this rule, whose mean error was 0.50 eV (77% of the rises' mean size). 40% of those layers were of O, CO, Cl or F, and 75% on pure metals. A full layer can jam, since a step's products need their whole size in it, which can give a false lack of growth. Growth can be very sensitive to those sizes: making one residue 7% smaller cut one cycle's a hundredfold, and giving fragments that differ only in H their own sizes, in place of one, moved some onsets by over 200 K, in several functionals alike. The model also assumes that H crowds only H, that bare metal atoms crowd only each other, that a co-reactant's own O, N, halogen, Si, B, Al or Zn species crowd only each other (but for O beside a halide or oxide precursor), and that all the rest crowd each other. In DFT's layers those groups do crowd each other. The assumption stands in for a real layer's defects and for reactions on top of it, so the groups' amounts can add up to more than a real face holds. One further run has a single group. Where a layer was calculated in two cells, and its lone fragment binds more strongly in the wider one than in the narrower, that gain is left out, as is any smaller repulsion."}, "checks_against_measurements": ["This model missed our pass mark against published processes (70% of each outcome right, and temperatures within 50 K, better than guessing their median and 75% in order). So did an earlier version, whose cases guided its changes. It ran at its own doses, on flat faces, and is fitted to no case, but wasn't built blind to any. Growth counted, self-limited or not, at any temperature that the paper tried, unless one foreign solid stayed favoured. The figures are rev-vdW-DF2's. Its new cases are too few for a pass. Of 6 processes that grew the metal, it grew it in 3, but all of those are just old cases with one more dose. In 6 that grew an oxide or a nitride, it grew no metal, but nothing else either. For 7 precursors, its temperatures of decomposition were a mean 219 K from the published ones (42% of the absolute temperature; +162 K with its sign), or 120 K (23%; +40 K) if their carbon can become graphite, against 85 K for guessing their median. Many of the published ones are only upper bounds, and one is disputed. On the old cases, which are no test of the changes, it grew the metal in 19 of the 24 that did (RPBE in 4, and rev-vdW-DF2 in 2 if every adsorbate crowds every other), and wrongly in 3 of the 11 that didn't. It was off by 78 K (16%; +58 K) in 18 lowest reported temperatures of growth, against 47 K for guessing, and by 267 K (50%; +255 K) in 8 of decomposition, or 126 K (24%; +37 K) with graphite, against 86 K. Temperatures outside 50 to 650 °C count as those ends, and without graphite 9 of the 15 precursors didn't decompose below 650 °C. Most of the processes that grew the metal burn the ligands of Ru, Rh or Ir, and none confirms the model's growth from a chloride, or of a silicide or an aluminide.", "Against the tabulated enthalpies of 26 whole reactions of 12 precursors (halides, carbonyls and RuO₄), for each molecule of precursor, the mean absolute error was 1.57 eV (47% of the mean size) in rev-vdW-DF2, 1.59 (47%) in r²SCAN+rVV10, 1.94 (57%) in optB88-vdW and 1.76 (52%) in RPBE. Every one was too far uphill in every method, so the methods' spread doesn't show this error. VASP repeated three of them in all but RPBE, and was a further 0.05 to 0.36 eV uphill (2% to 13% of the error). In rev-vdW-DF2, 93 differences between them of over 0.3 eV (5.1 on average) were 15% off, and 95% had the right sign. So rev-vdW-DF2 missed our pass mark (0.5 eV and 15%). For 3 that burn two precursors' ligands, the mean absolute error was 5.53 eV (8.9% of the mean size) in rev-vdW-DF2, 4.46 (7.1%) in r²SCAN+rVV10, 5.67 (9.1%) in optB88-vdW and 4.88 (7.8%) in RPBE. So rev-vdW-DF2 missed our pass mark (the same).", "Against 15 barriers of small molecules on Ru, Rh, Ir and NiAl, derived from measurements (three are those of functionals that match molecular beams, one of them RPBE), the mean absolute error was 0.41 eV (46% of the mean size) in rev-vdW-DF2, 0.50 (55%) in r²SCAN+rVV10, 0.35 (39%) in optB88-vdW and 0.16 (18%) in RPBE. On average rev-vdW-DF2 put the 7 from the gas 0.56 eV (77%) too low, the 5 splittings on the surface 0.29 eV (31%) too low and the 3 recombinations 0.28 eV (22%) too high. In rev-vdW-DF2, 29 differences between them of over 0.2 eV (0.87 on average) were 58% off, and 86% had the right sign. So rev-vdW-DF2 missed our pass mark (0.2 eV and 25%, with differences under 50% off and 85% right in sign). RPBE met it. Trends between faces are barely tested. No measured case had a halogen, a precursor or a large ligand, or was on Mo or a silicide.", "Against 9 binding energies of H, O and small molecules on Ru, Rh and Ir, derived from measurements, the mean absolute error was 0.33 eV (29% of the mean size) in rev-vdW-DF2, 0.49 (43%) in r²SCAN+rVV10, 0.33 (29%) in optB88-vdW and 0.29 (25%) in RPBE. In rev-vdW-DF2, all of them were too strong. RPBE's error is mostly that of NH₃ and two alkanes, which it binds too weakly or not at all. In rev-vdW-DF2, 7 differences between them of over 0.2 eV (0.61 on average) were 25% off, and 100% had the right sign. So rev-vdW-DF2 missed our pass mark (0.2 eV and 25%, with differences under 50% off and 85% right in sign). Trends between faces are barely tested. No measured case had a halogen, a precursor or a large ligand, or was on Mo or a compound."], "this_network": {"fragments": 101, "steps": {"with a saddle": 146, "with no saddle on their lowest proposed path": 4, "with an estimated top": 3, "dropped, since a fragment of theirs falls apart by itself": 1, "left out for want of a value": 1}, "layers": 19, "left_out": ["W((CH3)3CN)2(N(CH3)2)2* + H* → W((CH3)3CN)2(N(CH3)2)* + HN(CH3)2*"]}, "how_steps_are_given": "Each functional's list is the reaction energy and the barrier (electronic, in eV), and log10 of the rate constant per second at 200, 300 and 400 °C. All are for the bare face, and count from reactants that lie apart, so crowding changes them. A rate is the constant times each reactant's coverage, and a landing's is for one site at its dose's pressure. The bonds and the prefactor are rev-vdW-DF2's, and the prefactor goes with the electronic barrier at 300 °C. The lists of fastest steps rank only scissions, chosen transfers and desorption, and not additions or most other reverse steps, which may be faster.", "cycle": {"simulation": "rev-vdW-DF2's at 400 °C", "outcome": "no growth of WSi2, with solid Si3N4 favoured", "route": "A closed route for one unit of film, which doesn't run at any useful rate. It's pieced together from the commonest steps in any of that simulation's cycles, with a preference for taking up a co-reactant and for ordinary by-products.", "net": {"reaction": "W((CH3)3CN)2(N(CH3)2)2(g) + 5/2 SiH3Cl(g) → WSi2(s) + 2 CH3C(CH2)CH3(g) + 2 CH3NCH2(g) + 1/2 SiCl2(g) + 2 H2(g) + 3/2 HCl(g) + 2 NH3(g)", "electronic energy, and free energy at 200, 300 and 400 °C with each gas at 1 bar, in eV": {"rev-vdW-DF2": [3.13, -1.57, -2.48, -3.4], "r²SCAN+rVV10": [3.45, -1.25, -2.17, -3.08], "optB88-vdW": [3.86, -0.84, -1.75, -2.67], "RPBE": [2.12, -2.58, -3.49, -4.41]}, "agreement": "The functionals agree on the sign at 300 °C, where they differ by up to 1.74 eV, or 70% of its mean size.", "by_other_methods": {"about": "Enthalpy at 298 K, partly from measurement. The gases and the solid's free atoms are in each method, in Gaussians, with rev-vdW-DF2's vibrations. The atoms condense by their elements' measured enthalpies of sublimation (CRC Handbook, 2000), and a compound forms from its elements in rev-vdW-DF2. It has no spin–orbit coupling, whose lowering of a heavy atom would put deposition further downhill. No rate or simulation uses it. Against the tabulated enthalpies of 12 reductions of gaseous halides and oxides by H₂, the mean absolute error was 0.46 eV (20% of the mean size) in ωB97M-V, 0.55 (23%) in ωB97M(2) and 0.35 (15%) in CCSD(T). So ωB97M-V missed our pass mark (0.5 eV and 15%). On the 26 reactions by which the slabs' methods were checked, the mean absolute error was 0.72 eV (21% of the mean size) in ωB97M-V, 0.85 (25%) in ωB97M(2) and 0.32 (9.4%) in CCSD(T). On the 3 that burn ligands, the mean absolute error was 1.68 eV (2.7% of the mean size) in ωB97M-V, 1.68 (2.7%) in ωB97M(2) and 0.32 (2.1%) in CCSD(T) (on the 1 that gave a value). No scored case had Rh or Ir.", "enthalpy_at_25_°C_eV": {"ωB97M-V": 2.22, "ωB97M(2)": 3.29}}}, "doses": [{"dose": "W((CH3)3CN)2(N(CH3)2)2", "sum": "W((CH3)3CN)2(N(CH3)2)2(g) + 2 Si* → WSi2(s) + 2 CH3C(CH2)CH3(g) + 2 CH3NCH2(g) + 2 H2(g) + 2 N*", "steps": [{"step": "W((CH3)3CN)2(N(CH3)2)2(g) → W((CH3)3CN)2(N(CH3)2)2*", "rev-vdW-DF2": [-3.12, 0.0, 3.6, 3.6, 3.5], "r²SCAN+rVV10": [-3.61, 0.0, 3.6, 3.6, 3.5], "optB88-vdW": [-3.26, 0.0, 3.6, 3.6, 3.5], "RPBE": [-0.03, 0.0, -7.6, -7.3, -7.2]}, {"step": "W((CH3)3CN)2(N(CH3)2)2* → W((CH3)3CN)2(N(CH3)2)* + N(CH3)2*", "rev-vdW-DF2": [-1.16, 0.34, 9.9, 10.5, 10.9], "r²SCAN+rVV10": [-1.18, 0.41, 9.1, 9.8, 10.4], "optB88-vdW": [-1.04, 0.29, 10.4, 10.9, 11.3], "RPBE": [-1.46, 0.21, 11.2, 11.6, 11.8], "bonds_at_the_saddle": "W–N 3.56 Å", "log10_prefactor": 13.5}, {"step": "W((CH3)3CN)2(N(CH3)2)* → W((CH3)3CN)2* + N(CH3)2*", "rev-vdW-DF2": [-0.6, 0.32, 10.7, 11.2, 11.6], "r²SCAN+rVV10": [-0.65, 0.4, 9.8, 10.5, 11.0], "optB88-vdW": [-0.68, 0.31, 10.8, 11.3, 11.7], "RPBE": [-1.02, 0.16, 12.4, 12.6, 12.8], "bonds_at_the_saddle": "W–N 2.91 Å", "log10_prefactor": 14.0}, {"step": "W((CH3)3CN)2* → W(CH3C(CH2)(CH3)N)((CH3)3CN)* + H*", "rev-vdW-DF2": [-0.76, 1.51, -1.8, 0.7, 2.5], "r²SCAN+rVV10": [-0.84, 1.53, -2.1, 0.5, 2.3], "optB88-vdW": [-0.66, 1.71, -3.9, -1.0, 1.0], "RPBE": [-0.75, 1.61, -2.9, -0.2, 1.8], "bonds_at_the_saddle": "C–H 1.50 Å", "log10_prefactor": 14.0}, {"step": "W(CH3C(CH2)(CH3)N)((CH3)3CN)* → W((CH3)3CN)* + CH3C(CH2)(CH3)N*", "rev-vdW-DF2": [0.2, 1.7, -5.0, -1.9, 0.3], "r²SCAN+rVV10": [0.21, 1.74, -5.5, -2.3, 0.0], "optB88-vdW": [0.23, 1.69, -5.0, -1.8, 0.4], "RPBE": [-0.01, 1.73, -5.4, -2.2, 0.0], "bonds_at_the_saddle": "W–N 3.06 Å", "log10_prefactor": 13.0}, {"step": "W((CH3)3CN)* → W* + (CH3)3CN*", "note": "Its lowest proposed path had no saddle. Any further barrier is the height of a pose on that path over the lowest one.", "rev-vdW-DF2": [0.88, -1.9, 0.7, 2.4], "r²SCAN+rVV10": [0.94, 1.33, -1.6, 0.9, 2.6], "optB88-vdW": [0.88, 1.33, -1.6, 0.9, 2.7], "RPBE": [1.71, 2.06, -9.4, -5.6, -2.8], "log10_prefactor": 12.6}, {"step": "CH3C(CH2)(CH3)N* → CH3C(CH2)CH3* + N*", "rev-vdW-DF2": [0.11, 0.71, 7.0, 8.3, 9.1], "r²SCAN+rVV10": [0.12, 0.78, 6.3, 7.7, 8.6], "optB88-vdW": [0.07, 0.65, 7.7, 8.8, 9.6], "RPBE": [-0.02, 0.47, 9.5, 10.3, 10.9], "bonds_at_the_saddle": "C–N 2.64 Å", "log10_prefactor": 14.5}, {"step": "(CH3)3CN* → CH3C(CH3)CH3* + N*", "rev-vdW-DF2": [-0.66, -0.2, 2.4, 4.2], "r²SCAN+rVV10": [-0.71, 1.48, -0.4, 2.3, 4.1], "optB88-vdW": [-0.72, 1.38, 0.7, 3.2, 4.9], "RPBE": [-0.87, 1.05, 4.2, 6.0, 7.3], "bonds_at_the_saddle": "C–N 2.89 Å", "log10_prefactor": 15.3}, {"step": "CH3C(CH3)CH3* → CH3C(CH2)CH3* + H*", "rev-vdW-DF2": [0.25, 1.76, -5.0, -2.0, 0.2], "r²SCAN+rVV10": [0.17, 1.85, -5.9, -2.7, -0.5], "optB88-vdW": [0.28, 1.87, -6.1, -2.9, -0.6], "RPBE": [0.34, 1.98, -7.3, -3.9, -1.5], "bonds_at_the_saddle": "C–H 1.65 Å", "log10_prefactor": 13.6}, {"step": "CH3C(CH2)CH3* → CH3C(CH2)CH3(g)", "times": "2", "rev-vdW-DF2": [1.26, 1.26, 5.3, 7.4, 9.0], "r²SCAN+rVV10": [1.43, 1.43, 3.5, 6.0, 7.7], "optB88-vdW": [1.26, 1.26, 5.2, 7.4, 8.9], "RPBE": [0.29, 0.29, 13.0, 13.1, 13.1], "log10_prefactor": 18.5}, {"step": "N(CH3)2* → CH3NCH2* + H*", "times": "2", "rev-vdW-DF2": [0.25, 1.16, 1.3, 3.2, 4.6], "r²SCAN+rVV10": [0.22, 1.2, 0.9, 2.9, 4.3], "optB88-vdW": [0.2, 1.19, 1.0, 3.0, 4.3], "RPBE": [0.4, 1.34, -0.6, 1.6, 3.2], "bonds_at_the_saddle": "C–H 1.75 Å", "log10_prefactor": 13.4}, {"step": "CH3NCH2* → CH3NCH2(g)", "times": "2", "rev-vdW-DF2": [1.72, 1.72, 0.4, 3.4, 5.5], "r²SCAN+rVV10": [1.87, 1.87, -1.3, 2.0, 4.3], "optB88-vdW": [1.79, 1.79, -0.3, 2.8, 5.0], "RPBE": [0.93, 0.93, 8.8, 10.3, 11.4], "log10_prefactor": 18.5}, {"step": "2 H* → H2*", "times": "2", "rev-vdW-DF2": [1.08, 1.73, -4.5, -1.4, 0.8], "r²SCAN+rVV10": [1.31, 1.92, -6.5, -3.0, -0.6], "optB88-vdW": [1.08, 1.8, -5.2, -2.0, 0.3], "RPBE": [1.06, 1.8, -5.1, -1.9, 0.3], "bonds_at_the_saddle": "H–H 0.95 Å", "log10_prefactor": 13.8}, {"step": "H2* → H2(g)", "times": "2", "rev-vdW-DF2": [0.06, 0.06, 11.3, 11.2, 11.2], "r²SCAN+rVV10": [0.06, 0.06, 11.4, 11.3, 11.2], "optB88-vdW": [0.08, 0.08, 11.1, 11.1, 11.1], "RPBE": [-0.02, 0.0, 12.2, 12.0, 11.8], "log10_prefactor": 11.8}, {"step": "W* → W(s)", "reaction_energy_eV": {"rev-vdW-DF2": -1.45, "r²SCAN+rVV10": -1.53, "optB88-vdW": -1.44, "RPBE": -1.31}}, {"step": "1/2 W(s) + Si* → 1/2 WSi2(s)", "times": "2", "reaction_energy_eV": {"rev-vdW-DF2": -0.52, "r²SCAN+rVV10": -0.62, "optB88-vdW": -0.48, "RPBE": -0.51}}]}, {"dose": "SiH3Cl", "sum": "5/2 SiH3Cl(g) + 2 N* → 1/2 SiCl2(g) + 3/2 HCl(g) + 2 NH3(g) + 2 Si*", "steps": [{"step": "SiH3Cl(g) → SiH3Cl*", "times": "5/2", "rev-vdW-DF2": [-0.34, 0.0, 5.0, 5.0, 4.9], "r²SCAN+rVV10": [-0.35, 0.0, 5.0, 5.0, 4.9], "optB88-vdW": [-0.39, 0.0, 5.0, 5.0, 4.9], "RPBE": [0.14, 0.14, 1.0, 1.5, 1.9]}, {"step": "SiH3Cl* → SiH2Cl* + H*", "times": "5/2", "rev-vdW-DF2": [-1.18, 0.29, 9.0, 9.4, 9.6], "r²SCAN+rVV10": [-1.35, 0.32, 8.6, 9.1, 9.4], "optB88-vdW": [-1.16, 0.38, 8.1, 8.6, 9.0], "RPBE": [-1.19, 0.31, 8.8, 9.2, 9.5], "bonds_at_the_saddle": "Si–H 1.56 Å", "log10_prefactor": 11.9}, {"step": "SiH2Cl* → SiHCl* + H*", "times": "5/2", "rev-vdW-DF2": [-0.41, 0.5, 7.1, 7.9, 8.5], "r²SCAN+rVV10": [-0.52, 0.57, 6.4, 7.3, 8.0], "optB88-vdW": [-0.33, 0.57, 6.4, 7.4, 8.0], "RPBE": [-0.25, 0.59, 6.1, 7.1, 7.8], "bonds_at_the_saddle": "Si–H 1.62 Å", "log10_prefactor": 12.3}, {"step": "SiHCl* → SiH* + Cl*", "times": "1/2", "rev-vdW-DF2": [-0.32, 0.24, 9.9, 10.3, 10.6], "r²SCAN+rVV10": [-0.38, 0.3, 9.3, 9.8, 10.2], "optB88-vdW": [-0.31, 0.27, 9.6, 10.0, 10.4], "RPBE": [-0.35, 0.26, 9.7, 10.2, 10.5], "bonds_at_the_saddle": "Si–Cl 2.27 Å", "log10_prefactor": 12.4}, {"step": "SiHCl* → SiCl* + H*", "times": "2", "rev-vdW-DF2": [-0.16, 0.59, 6.9, 7.9, 8.6], "r²SCAN+rVV10": [-0.2, 0.67, 6.1, 7.2, 8.1], "optB88-vdW": [-0.15, 0.64, 6.4, 7.5, 8.3], "RPBE": [-0.23, 0.61, 6.7, 7.8, 8.5], "bonds_at_the_saddle": "Si–H 2.00 Å", "log10_prefactor": 13.1}, {"step": "SiCl* + Cl* → SiCl2*", "times": "1/2", "rev-vdW-DF2": [0.26, 0.55, 6.5, 7.6, 8.3], "r²SCAN+rVV10": [0.29, 0.65, 5.5, 6.7, 7.5], "optB88-vdW": [0.25, 0.57, 6.3, 7.4, 8.1], "RPBE": [0.37, 0.7, 5.0, 6.3, 7.2], "bonds_at_the_saddle": "Cl–Si 2.30 Å", "log10_prefactor": 12.4}, {"step": "SiCl2* → SiCl2(g)", "times": "1/2", "rev-vdW-DF2": [2.21, 2.21, -5.4, -1.5, 1.2], "r²SCAN+rVV10": [2.61, 2.61, -9.7, -5.1, -1.8], "optB88-vdW": [2.17, 2.17, -5.0, -1.2, 1.4], "RPBE": [1.48, 1.48, 2.4, 4.9, 6.7], "log10_prefactor": 17.9}, {"step": "SiH* → Si* + H*", "times": "1/2", "rev-vdW-DF2": [-0.42, 0.31, 10.1, 10.7, 11.0], "r²SCAN+rVV10": [-0.38, 0.47, 8.4, 9.3, 9.8], "optB88-vdW": [-0.35, 0.35, 9.7, 10.3, 10.7], "RPBE": [-0.48, 0.28, 10.4, 10.9, 11.2], "bonds_at_the_saddle": "Si–H 2.09 Å", "log10_prefactor": 13.4}, {"step": "SiCl* + H* → HCl* + Si*", "times": "3/2", "rev-vdW-DF2": [1.27, 1.53, -1.7, 1.0, 2.9], "r²SCAN+rVV10": [1.5, 1.88, -5.5, -2.1, 0.2], "optB88-vdW": [1.37, 1.62, -2.7, 0.2, 2.2], "RPBE": [1.23, 1.54, -1.9, 0.9, 2.8], "bonds_at_the_saddle": "Si–Cl 2.89 Å, Cl–H 1.54 Å", "log10_prefactor": 14.4}, {"step": "HCl* → HCl(g)", "times": "3/2", "rev-vdW-DF2": [0.27, 0.27, 11.5, 11.9, 12.1], "r²SCAN+rVV10": [0.29, 0.29, 11.3, 11.7, 12.0], "optB88-vdW": [0.3, 0.3, 11.2, 11.6, 11.9], "RPBE": [-0.02, 0.0, 13.0, 13.1, 13.1], "log10_prefactor": 14.2}, {"step": "H* + N* → NH*", "times": "2", "rev-vdW-DF2": [0.13, 1.4, -1.2, 1.3, 3.1], "r²SCAN+rVV10": [0.16, 1.52, -2.4, 0.3, 2.2], "optB88-vdW": [0.17, 1.48, -2.1, 0.6, 2.5], "RPBE": [0.17, 1.45, -1.7, 0.9, 2.7], "bonds_at_the_saddle": "N–H 1.55 Å", "log10_prefactor": 13.6}, {"step": "NH* + H* → NH2*", "times": "2", "rev-vdW-DF2": [0.08, 1.77, -4.8, -1.7, 0.6], "r²SCAN+rVV10": [0.07, 1.8, -5.1, -1.9, 0.4], "optB88-vdW": [0.11, 1.87, -5.8, -2.5, -0.1], "RPBE": [-0.16, 1.79, -5.0, -1.8, 0.5], "bonds_at_the_saddle": "N–H 1.54 Å", "log10_prefactor": 13.9}, {"step": "NH2* + H* → NH3*", "times": "2", "rev-vdW-DF2": [0.67, 1.52, -3.4, -0.7, 1.2], "r²SCAN+rVV10": [0.73, 1.65, -4.8, -1.8, 0.3], "optB88-vdW": [0.76, 1.61, -4.4, -1.5, 0.6], "RPBE": [0.68, 1.61, -4.4, -1.5, 0.5], "bonds_at_the_saddle": "N–H 1.47 Å", "log10_prefactor": 12.7}, {"step": "NH3* → NH3(g)", "times": "2", "rev-vdW-DF2": [0.97, 0.97, 6.3, 7.8, 8.9], "r²SCAN+rVV10": [1.13, 1.13, 4.5, 6.4, 7.7], "optB88-vdW": [0.94, 0.94, 6.6, 8.1, 9.2], "RPBE": [0.61, 0.61, 10.1, 11.0, 11.6], "log10_prefactor": 16.3}]}]}, "competing_reactions": {"fastest_steps_of_each_reactant_and_ligand": {"W((CH3)3CN)2(N(CH3)2)2*": [{"step": "W((CH3)3CN)2(N(CH3)2)2* → W((CH3)3CN)2(N(CH3)2)* + N(CH3)2*", "values": "as above"}, {"step": "W((CH3)3CN)2(N(CH3)2)2* → W((CH3)3CN)2(CH3NCH2)(N(CH3)2)* + H*", "rev-vdW-DF2": [-0.06, 1.73, -3.4, -0.5, 1.6], "r²SCAN+rVV10": [-0.12, 1.91, -5.3, -2.0, 0.3], "optB88-vdW": [-0.01, 1.78, -3.9, -0.9, 1.2], "RPBE": [0.02, 1.92, -5.5, -2.2, 0.1], "bonds_at_the_saddle": "C–H 1.80 Å", "log10_prefactor": 14.7}, {"step": "W((CH3)3CN)2(N(CH3)2)2* → W(CH3C(CH2)(CH3)N)((CH3)3CN)(N(CH3)2)2* + H*", "rev-vdW-DF2": [-0.57, 1.73, -3.8, -0.9, 1.2], "r²SCAN+rVV10": [-0.66, 1.73, -3.8, -0.9, 1.2], "optB88-vdW": [-0.57, 1.84, -4.9, -1.8, 0.4], "RPBE": [-0.19, 1.96, -6.3, -2.9, -0.6], "bonds_at_the_saddle": "C–H 1.52 Å", "log10_prefactor": 14.3}, {"step": "W((CH3)3CN)2(N(CH3)2)2* → W((CH3)3CN)2(N(CH3)2)2(g)", "rev-vdW-DF2": [3.12, 3.12, -8.7, -3.2, 0.7], "r²SCAN+rVV10": [3.61, 3.61, -14.0, -7.5, -3.0], "optB88-vdW": [3.26, 3.26, -10.3, -4.4, -0.4], "RPBE": [0.03, 0.03, 13.0, 13.1, 13.1], "log10_prefactor": 24.3}], "SiH3Cl*": [{"step": "SiH3Cl* → SiH3Cl(g)", "rev-vdW-DF2": [0.34, 0.34, 11.9, 12.3, 12.6], "r²SCAN+rVV10": [0.35, 0.35, 11.8, 12.2, 12.5], "optB88-vdW": [0.39, 0.39, 11.3, 11.8, 12.1], "RPBE": [-0.14, 0.0, 13.0, 13.1, 13.1], "log10_prefactor": 15.2}, {"step": "SiH3Cl* → SiH2Cl* + H*", "values": "as above"}, {"step": "SiH3Cl* → SiH3* + Cl*", "rev-vdW-DF2": [-1.28, 0.27, 8.7, 9.1, 9.4], "r²SCAN+rVV10": [-1.43, 0.32, 8.1, 8.7, 9.0], "optB88-vdW": [-1.26, 0.34, 7.9, 8.5, 8.9], "RPBE": [-1.3, 0.45, 6.7, 7.5, 8.0], "bonds_at_the_saddle": "Si–Cl 2.26 Å", "log10_prefactor": 11.5}], "(CH3)3CN*": [{"step": "(CH3)3CN* → CH3C(CH3)CH3* + N*", "values": "as above"}, {"step": "(CH3)3CN* → CH3C(CH2)(CH3)N* + H*", "rev-vdW-DF2": [-0.52, 1.68, -3.1, -0.3, 1.8], "r²SCAN+rVV10": [-0.66, 1.56, -1.8, 0.8, 2.7], "optB88-vdW": [-0.52, 1.67, -3.0, -0.2, 1.8], "RPBE": [-0.52, 1.69, -3.1, -0.3, 1.7], "bonds_at_the_saddle": "C–H 1.95 Å", "log10_prefactor": 14.6}], "N(CH3)2*": [{"step": "N(CH3)2* → CH3NCH2* + H*", "values": "as above"}]}, "the_precursor_alone": {"about": "One dose and purge of the precursor on the clean face at 400 °C, in rev-vdW-DF2's simulation.", "gases_given_off_less_taken_up_per_nm2": {"CH3C(CH2)CH3(g)": 5.7, "CH3NCH2(g)": 5.6, "H2(g)": 5.5, "W((CH3)3CN)2(N(CH3)2)2(g)": -2.8, "HN(CH3)2(g)": 0.027, "CH3CH(CH3)CH3(g)": 0.0069, "HCN(g)": 0.0066}, "left_on_each_nm2": {"N*": 5.7, "H*": 0.27}, "one_of_its_routes": "W((CH3)3CN)2(N(CH3)2)2(g) → W(s) + 2 CH3C(CH2)CH3(g) + 2 CH3NCH2(g) + 2 H2(g) + 2 N*", "steps": [{"step": "W((CH3)3CN)2(N(CH3)2)2(g) → W((CH3)3CN)2(N(CH3)2)2*", "values": "as above"}, {"step": "W((CH3)3CN)2(N(CH3)2)2* → W((CH3)3CN)2(N(CH3)2)* + N(CH3)2*", "values": "as above"}, {"step": "W((CH3)3CN)2(N(CH3)2)* → W((CH3)3CN)2* + N(CH3)2*", "values": "as above"}, {"step": "W((CH3)3CN)2* → W(CH3C(CH2)(CH3)N)((CH3)3CN)* + H*", "values": "as above"}, {"step": "W(CH3C(CH2)(CH3)N)((CH3)3CN)* → W((CH3)3CN)* + CH3C(CH2)(CH3)N*", "values": "as above"}, {"step": "W((CH3)3CN)* → W* + (CH3)3CN*", "values": "as above"}, {"step": "CH3C(CH2)(CH3)N* → CH3C(CH2)CH3* + N*", "values": "as above"}, {"step": "(CH3)3CN* → CH3C(CH3)CH3* + N*", "values": "as above"}, {"step": "CH3C(CH3)CH3* → CH3C(CH2)CH3* + H*", "values": "as above"}, {"step": "CH3C(CH2)CH3* → CH3C(CH2)CH3(g)", "times": "2", "values": "as above"}, {"step": "N(CH3)2* → CH3NCH2* + H*", "times": "2", "values": "as above"}, {"step": "CH3NCH2* → CH3NCH2(g)", "times": "2", "values": "as above"}, {"step": "2 H* → H2*", "times": "2", "values": "as above"}, {"step": "H2* → H2(g)", "times": "2", "values": "as above"}, {"step": "W* → W(s)", "values": "as above"}]}, "by_thermodynamics": {"about": "Each reactant's most favourable overall reaction by itself or with the film, whatever its rate, among the calculated solids and this network's gases, by rev-vdW-DF2's free energy at 300 °C.", "W((CH3)3CN)2(N(CH3)2)2": {"reaction": "14/3 WSi2(s) + W((CH3)3CN)2(N(CH3)2)2(g) → Si3N4(s) + 19/3 SiC(s) + 17/3 WC(s) + 15 H2(g)", "electronic energy, and free energy at 200, 300 and 400 °C with each gas at 1 bar, in eV": {"rev-vdW-DF2": [-4.78, -15.0, -16.43, -17.9], "r²SCAN+rVV10": [-4.77, -14.98, -16.42, -17.88], "optB88-vdW": [-6.27, -16.49, -17.93, -19.39], "RPBE": [0.55, -9.67, -11.1, -12.57]}, "agreement": "The functionals agree on the sign at 300 °C, where they differ by up to 6.83 eV, or 44% of its mean size."}, "SiH3Cl": {"reaction": "SiH3Cl(g) → 3/4 Si(s) + 1/4 SiCl4(g) + 3/2 H2(g)", "electronic energy, and free energy at 200, 300 and 400 °C with each gas at 1 bar, in eV": {"rev-vdW-DF2": [-0.21, -0.53, -0.59, -0.65], "r²SCAN+rVV10": [-0.18, -0.5, -0.56, -0.62], "optB88-vdW": [-0.17, -0.5, -0.56, -0.62], "RPBE": [-0.01, -0.33, -0.39, -0.45]}, "agreement": "The functionals agree on the sign at 300 °C, where they differ by up to 0.20 eV, or 38% of its mean size."}}, "decomposition_in_the_gas": {"method": "Single points in Gaussian bases in our DFT code, on PBE0-D3(BJ) structures, for the single steps that a search with the learned potential OrbMol-v2 found likeliest. Saddles have transition-state theory's rates, and bonds that break without one a ceiling, from rejoining at every collision. The rates are for 10 Pa of the vapour in 100 Pa of N2, and are forward ones alone, so less is lost where the products rejoin. Surfaces, chains and routes of several steps aren't counted, and can be far faster. Against 5 measured rates of silanes' and aluminium alkyls' eliminations at high pressure, the rates were off by a mean factor of 18.1 in ωB97M-V, 19.8 in PBE0-D3(BJ) and 86.0 in r²SCAN-D4. As free-energy barriers, in ωB97M-V, 8 differences between them of over 0.2 eV (0.68 on average) were 29% off, and 100% had the right sign. So ωB97M-V missed our pass mark (tenfold, with differences under 50% off and 85% right in sign). No transition metal's rate was checked, nor the slowing at low pressure. These rates aren't in the simulation.", "W((CH3)3CN)2(N(CH3)2)2": {"fastest_at_400_°C": "W((CH3)3CN)2(N(CH3)2)2 → W((CH3)3CN)2(CH3NCH2) + HN(CH3)2", "log10 of the calculated channels' forward rate per second at 200, 300 and 400 °C": {"ωB97M-V": [-10.3, -5.3, -1.9], "PBE0-D3(BJ)": [-10.3, -5.1, -1.4], "r²SCAN-D4": [-8.5, -3.5, -0.1], "ωB97M(2)": [-10.2, -5.3, -1.8]}}, "SiH3Cl": {"fastest_at_400_°C": "SiH3Cl → SiHCl + H2", "log10 of the calculated channels' forward rate per second at 200, 300 and 400 °C": {"ωB97M-V": [-16.1, -11.2, -7.7], "PBE0-D3(BJ)": [-14.9, -10.2, -6.9], "r²SCAN-D4": [-14.4, -9.8, -6.6], "ωB97M(2)": [-17.2, -12.1, -8.5], "CCSD(T)": [-16.5, -11.5, -8.0]}}}}, "simulated_growth": {"about": "Simulated every 25 °C. Growth is the metal's atoms a nm² in the last cycle, and counts from 0.15. It's unlimited, as in chemical vapour deposition, if it's over 30 or if a dose of the precursor by itself still deposits over a quarter as much after 200 to 1,900 s of it, on the shared steps, which lack any traps or routes that this cycle's add. That deposit may then still be changing, by tenfold or more. What one reactant deposits otherwise is named at about that share, and etching is a net loss of the metal. Such rates assume an endless supply of gas. Self-limited growth needn't be saturated, since the cycle may clear the residues that stop a reactant by itself. A window is where growth is self-limited, the metal's share of the deposit is within 9 at.% of the film's, the precursor doesn't go on depositing with its residues, and no foreign solid is named. One is named only if it's favoured at the end of every dose (in unlimited growth, of the precursor's), among the elements and the incomplete set of compounds, nearly all binary, that were calculated. The face also has to hold over one atom a nm² of each of its foreign elements, even if only in whole ligands, so a solid may be favoured within a window too. Of several, the one that gains most for each of its atoms is named, though another may be more stable. All four functionals put every checked deposition from a halide, a carbonyl or RuO4 too far uphill, by about half of its enthalpy's mean size, so a lack of growth, or etching, may be false even where they agree.", "doubt": "Any metal from the precursor by itself grows at this compound face's rates, though it would soon cover the face, so such growth may be false. The precursor's carbon has no sink in the model's main runs, so any that stays shuts the face, and limits the growth by assumption. A lack of deposition by the precursor alone, or a window's upper end, is therefore no sign that it's stable. In the other limit, if its carbon can also become graphite with no barrier, which may be too easy, the precursor alone first goes on depositing at 600 °C in rev-vdW-DF2. Only bare C atoms and chains become graphite, so any other fragments can jam the face, and delay that by over 100 K. Near or below the simulated amounts of N* and Si*, DFT's layers rebuild the face or react, so their saturation is unsure, and a real face may go on reacting.", "rev-vdW-DF2": {"outcomes": {"50 to 575 °C": "no growth of WSi2, with solid Si3N4 favoured", "600 to 650 °C": "unlimited growth, with solid Si3N4 favoured; the precursor by itself deposits more if its residues can form W2N"}, "°C": [100, 150, 200, 250, 300, 350, 400], "W in a cycle": [0, 0, 0, 0.0091, 0, 0, 0], "Si in a cycle": [0, 0, 0, 0.018, 0, 0, 0], "W from the precursor alone, with no sink for its carbon": [0, 0, 0, 0.0052, 0.019, 0, 0], "W from the precursor alone, if its residues can form solids, and its carbon graphite, with no barrier": [0, 0, 0, 0.0052, 0.029, 0, 0], "still_changing_in_the_last_cycle": "275 to 300 °C", "C left in broken ligands by its first dose": [0.11, 0.72, 0.8, 6.4, 6.9, 4.9, 0.027], "at_400_°C_where_the_cycles_give_no_growth": {"left_on_each_nm2": {"Si*": 17, "N*": 8.2}, "most_limiting_step": "None was found within a few cycles, but making 2 N* → N2* ten times faster both ways helps later. Over the last 20 of 200 more cycles the mean growth is 0.0024 with that haste, and 0.00049 without. No other step was followed so long."}}, "r²SCAN+rVV10": {"outcomes": {"50 to 575 °C": "no growth of WSi2, with solid Si3N4 favoured", "600 to 650 °C": "unlimited growth, with solid Si3N4 favoured; the precursor by itself deposits more if its residues can form W2N"}, "°C": [100, 150, 200, 250, 300, 350, 400], "W in a cycle": [0, 0, 0, 0.0052, 0.017, 0, 0], "Si in a cycle": [0, 0, 0, 0.01, 0.035, 0, 0], "W from the precursor alone, with no sink for its carbon": [0, 0, 0, 0, 0.029, 0.028, 0], "W from the precursor alone, if its residues can form solids, and its carbon graphite, with no barrier": [0, 0, 0, 0, 0.02, 0.0053, 0], "still_changing_in_the_last_cycle": "275 to 325 °C", "earlier_cycles_that_did_grow_where_the_last_doesn't,_if_ten_or_more": {"350 °C": 15, "375 °C": 10}, "C left in broken ligands by its first dose": [0.05, 1.0, 0.81, 5.4, 6.9, 6.6, 2.4], "at_400_°C_where_the_cycles_give_no_growth": {"left_on_each_nm2": {"Si*": 17, "N*": 9.8, "H*": 0.081}, "most_limiting_step": "None was found within a few cycles, but making 2 N* → N2* ten times faster both ways helps later. Over the last 20 of 200 more cycles the mean growth is 0.00066 with that haste, and 0.00017 without. No other step was followed so long."}}, "optB88-vdW": {"outcomes": {"50 to 575 °C": "no growth of WSi2, with solid Si3N4 favoured", "600 to 650 °C": "unlimited growth, with solid Si3N4 favoured; the precursor by itself deposits more if its residues can form W2N"}, "°C": [100, 150, 200, 250, 300, 350, 400], "W in a cycle": [0, 0, 0, 0.0076, 0.011, 0, 0], "Si in a cycle": [0, 0, 0, 0.015, 0.022, 0, 0], "W from the precursor alone, with no sink for its carbon": [0, 0, 0, 0.0052, 0.023, 0.0097, 0], "W from the precursor alone, if its residues can form solids, and its carbon graphite, with no barrier": [0, 0, 0, 0.0052, 0.028, 0.025, 0], "still_changing_in_the_last_cycle": "250 and 300 to 325 °C", "C left in broken ligands by its first dose": [0.33, 0.86, 0.14, 0.25, 3.8, 6.9, 1.9], "at_400_°C_where_the_cycles_give_no_growth": {"left_on_each_nm2": {"Si*": 17, "N*": 8.9, "H*": 0.08}, "most_limiting_step": "None was found within a few cycles, but making 2 N* → N2* ten times faster both ways helps later. Over the last 20 of 200 more cycles the mean growth is 0.001 with that haste, and 0.00038 without. No other step was followed so long."}}, "RPBE": {"outcomes": {"50 to 650 °C": "no growth of WSi2"}, "°C": [100, 150, 200, 250, 300, 350, 400], "W in a cycle": [0, 0, 0, 0, 0, 0, 0], "Si in a cycle": [0, 0, 0, 0, 0, 0, 0], "W from the precursor alone, with no sink for its carbon": [0, 0, 0, 0, 0, 0, 0], "W from the precursor alone, if its residues can form solids, and its carbon graphite, with no barrier": [0, 0, 0, 0, 0, 0, 0], "C left in broken ligands by its first dose": [0, 0, 0, 0, 0, 0, 0], "at_400_°C_where_the_cycles_give_no_growth": {"left_on_each_nm2": {"Si*": 13, "H*": 0.11}, "most_limiting_step": "W((CH3)3CN)2(N(CH3)2)2* → W((CH3)3CN)2(N(CH3)2)* + N(CH3)2*, in the dose and purge of W((CH3)3CN)2(N(CH3)2)2. Its barrier on the bare face is 0.21 eV. Made ten times faster both ways, it raises the growth a few cycles later from 9.2e-08 to 2.2e-07, the most of 26 tried that pile up no residue. Over the last 20 of 200 more cycles the mean growth is 6.7e-07 with that haste, and 9.7e-08 without."}}, "rev-vdW-DF2, if every adsorbate crowds every other": {"50 to 450 °C": "no growth of WSi2, with solid Si3N4 favoured", "475 to 575 °C": "no growth of WSi2", "600 to 650 °C": "no growth of WSi2; the precursor by itself deposits more if its residues can form W2N"}, "rev-vdW-DF2, if a metal atom can join or leave the film with one halogen, as at a kink": {"50 to 575 °C": "no growth of WSi2, with solid Si3N4 favoured", "600 to 650 °C": "unlimited growth, with solid Si3N4 favoured; the precursor by itself deposits more if its residues can form W2N"}}, "one_simulated_cycle": {"about": "Cycle 100 of rev-vdW-DF2's simulation at 400 °C, on each nm². Only the largest amounts are given.", "doses": [{"dose": "W((CH3)3CN)2(N(CH3)2)2", "gases_given_off_less_taken_up": {}, "left_after_its_purge": {"Si*": 17, "N*": 8.2}, "change_in_solids": {}}, {"dose": "SiH3Cl", "gases_given_off_less_taken_up": {}, "left_after_its_purge": {"Si*": 17, "N*": 8.2}, "change_in_solids": {}}]}, "simulated_window_up_to_400_°C": {"rev-vdW-DF2": "none", "r²SCAN+rVV10": "none", "optB88-vdW": "none", "RPBE": "none", "agreement": "No functional has one.", "rev-vdW-DF2, if every adsorbate crowds every other": "none", "rev-vdW-DF2, if the steps whose tops weren't found have no barrier": "none", "rev-vdW-DF2, if a metal atom can join or leave the film with one halogen, as at a kink": "none"}}